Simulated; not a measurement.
{"formula": "Sr2N", "space_group": "R-3m", "property": "one free layer's structure and bands, and the energy to peel it off the crystal", "method": {"name": "r²SCAN+rVV10", "program": "dft", "known_error": "In our tests its exfoliation energies lay within the wide scatter of measurements for three crystals and 35% under the one measurement for a fourth, and of gapless layers only graphene has been compared, whose work function it put 0.3 eV too low."}, "notes": ["The layer's values leave out spin–orbit coupling.", "The layer was relaxed with about 14 Å of vacuum between its images, keeping its symmetry, and wasn't tested for distortions or unstable vibrations. Its cell is converged to about 0.3% by its stress, with any steps made between relaxations in fixed cells.", "The space group and the ground state are the bulk crystal's, as are the sizes of the errors in the later notes, though their warnings about the method hold for the layer too."], "caution": "Some of these results are doubtful; see the notes after them.", "structure": {"free_layer": {"layer_group_in_its_standard_setting": "p-3m1", "cell": {"a": 3.83, "b": 3.83, "gamma": 120.0}, "columns": ["element", "x", "y", "height_Å"], "atoms": [["Sr", 0.3333, 0.6667, -1.366], ["Sr", 0.6667, 0.3333, 1.366], ["N", 0.0, 0.0, 0.0]], "relaxed_in": "r²SCAN+rVV10"}, "bulk_crystal": {"cell": {"a": 3.818, "c": 20.895}, "sites": [["Sr", "6c", 0, 0, 0.2681], ["N", "3a", 0, 0, 0]], "relaxed_in": "r²SCAN+rVV10", "starting_structure": "a calculated one from the Materials Project"}}, "values": {"exfoliation_energy_meV_per_Å2": 62.5, "exfoliation_energy_meV_per_atom": 263, "layer_band_gap_eV": 0.0, "layer_states_at_fermi_level_per_eV_per_atom": 0.53, "layer_work_function_eV": 3.57, "layer_magnetic_order": "none", "layer_thickness_between_outermost_nuclei_Å": 2.73, "layer_strain_when_freed_percent": 0.3, "layer_spacing_in_the_crystal_Å": 6.96, "shortest_contact_between_layers_Å": 4.78}, "ground_state": {"method": "r²SCAN+rVV10", "program": "dft", "energy_above_hull_meV_per_atom": 0, "magnetic_order": "none"}, "notes_on_the_results": {"notes": ["The shortest contact between the crystal's layers is Sr–Sr, which may be partly a chemical bond, unlike those in the van der Waals crystals of our tests."]}, "run_times": {"this_property": ["r²SCAN+rVV10 single point, 5 runs (3 atoms): from 5 s to 11 s (both of those: 2,250 k-points) on 4 vCPUs (AMD EPYC), summing to 42 s.", "r²SCAN+rVV10 single point (3 atoms, 2,250 k-points): 8 s on 16 vCPUs (AMD EPYC).", "r²SCAN+rVV10 relaxation in a fixed cell, 3 runs (3 atoms, 225 k-points, cell with vacuum, 3 steps): 12 to 25 s each on 4 vCPUs, summing to 50 s.", "r²SCAN+rVV10 single point with band energies (3 atoms, 225 k-points, bands at 141 k-points, cell with vacuum): 10 s on 4 vCPUs (AMD EPYC).", "Together these used 8.9 vCPU-minutes."]}}